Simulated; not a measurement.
{"formula": "Ba2ZnSe3", "space_group": "Pnma", "property": "large polarons", "method": {"name": "r²SCAN+rVV10, by Fröhlich's model and Feynman's solution of it, from the band masses, the Born charges and the vibrations at Γ, with the response to a field in r²SCAN", "program": "dft", "known_error": "In our tests on six simple semiconductors and halides, the electrons' coupling lay within 20% of the value that follows from measurements in five (listed by Devreese, arXiv:cond-mat/0004497) and was half of it in CuCl (whose measured phonon we took from memory), and holes, edges of d or f bands and compounds of Pb, Bi or Po weren't tested."}, "notes": ["Spin–orbit coupling is left out. Where an edge is made of the levels of Se, other than s levels, it can change that carrier's mass severalfold, and the other values change with the mass.", "Masses are in electron masses, at the polar phonons' energy from each band edge, and α is the Fröhlich coupling. The model leaves out short-range forces, which can trap a carrier whatever its α.", "The remaining notes are on the crystal's structure and ground state.", "The gap in r²SCAN+rVV10 is typically 20 to 30% too narrow, by our tests."], "structure": {"cell": {"a": 9.105, "b": 4.402, "c": 17.648}, "sites": [["Ba", "4c", 0.0816, 0.25, 0.2121], ["Ba", "4c", 0.2505, 0.25, 0.9562], ["Zn", "4c", 0.1372, 0.25, 0.6355], ["Se", "4c", 0.1823, 0.25, 0.7731], ["Se", "4c", 0.375, 0.25, 0.5708], ["Se", "4c", 0.4934, 0.25, 0.1017]], "relaxed_in": "r²SCAN+rVV10", "starting_structure": "a calculated one from the Materials Project"}, "values": {"electron_frohlich_coupling": 1.71, "electron_polaron_binding_meV": 39, "electron_polaron_mass_m_e": 0.67, "hole_frohlich_coupling": 2.21, "hole_polaron_binding_meV": 52, "hole_polaron_mass_m_e": 1.5, "mean_longitudinal_polar_phonon_meV": 22}, "ground_state": {"method": "r²SCAN+rVV10", "program": "dft", "energy_above_hull_meV_per_atom": 0, "magnetic_order": "none"}, "notes_on_the_results": {"notes": ["ε∞ is 5.62 and ε₀ is 12.3, and 1/ε∞ − 1/ε₀, as a mean over directions, is 0.0967. The longitudinal polar modes that screen most lie between 18 and 28 meV.", "Electrons, at Γ: the conductivity mass is 0.47, and α uses ⟨√m⟩² = 0.51. Summed over the polar modes, α is 1.71, and with a mean phonon of 22 meV the length √(ħ/2mω) is 18.2 Å. The polaron is bound by 39.3 meV, and its mass is 0.67. With the band's anisotropy, the coupling adds to the polaron's mass, to first order, as α = 1.95 would in a round band. By direction and band, the masses run from about 0.26 to 1.1 or more, so one mass stands for them only roughly.", "Holes, at Γ: the conductivity mass is 0.88, and α uses ⟨√m⟩² = 0.86, over 2 bands. Summed over the polar modes, α is 2.21, and with a mean phonon of 23 meV the length √(ħ/2mω) is 14.0 Å. The polaron is bound by 51.5 meV, and its mass is 1.5. With the band's anisotropy, the coupling adds to the polaron's mass, to first order, as α = 2.66 would in a round band. The bands' mixing, which is left out, would make the polaron heavier. By direction and band, the masses run from about 0.26 to 2.7 or more, so one mass stands for them only roughly.", "Each band within 0.12 eV of an edge is calculated out to 0.4 Å⁻¹ from it, and interpolated smoothly between the calculated directions. The conductivity mass is from the carriers' mean squared speed in those bands, by Boltzmann's weights. Their kT is set to two fifths of the phonons' energy, so that a parabolic band's current would be carried at that energy.", "For the coupling and the range of masses, a band is taken as a parabola in each direction, which understates α and the polaron's mass where it flattens further out. Where it doesn't reach the phonons' energy, the parabola is fitted where it comes nearest to that, and is rough. In the coupling, a split-off band counts by its Boltzmann factor at 300 K, or is left out if it's over 0.04 eV away and flat in some direction. A polaron's mass is the conductivity mass times the factor that Feynman's whole solution gives for the ellipsoid that best fits its band."]}, "run_times": {"this_property": ["r²SCAN+rVV10 finite-difference Γ-point phonons with their ground state (24 atoms, 30 k-points): 6.3 min on 16 vCPUs (AMD EPYC).", "r²SCAN DFPT permittivity and Born charges with their ground state (24 atoms, 30 k-points, further k-points of its own for the field's response): 2.9 min on 16 vCPUs (AMD EPYC).", "r²SCAN+rVV10 single point with band energies, 2 runs (24 atoms, 12 k-points): 33 s (bands at 56 k-points) and 3.4 min (bands at 169 k-points) on 16 vCPUs.", "Together these used 3.5 vCPU-hours."]}}